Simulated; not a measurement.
{"formula": "K2NaAlP2", "space_group": "Ibam", "property": "dielectric response", "method": {"name": "r²SCAN perturbation theory for the field, and r²SCAN+rVV10 finite displacements for the vibrations, at 0 K", "program": "dft", "known_error": "In our tests against measurements, in r²SCAN, electronic permittivities of main-group and closed-shell compounds were typically 4% too high (65 crystals), and static ones under 20 were 4% off (85, mostly measured at room temperature)."}, "notes": ["The indices and the reflectance, at normal incidence, hold well below the gap and above the vibrations, and the polarisability is by Clausius and Mossotti's relation. A single permittivity is a mean over directions, and the single index and the reflectance follow from the mean electronic permittivity. The principal indices are listed lowest first, and the birefringence is their spread.", "Tensors have x along a and y in the plane of a and b, and a Born tensor is that of the atom at its site's listed position, with a row for each direction of the field.", "The listed frequencies are harmonic, at Γ and transverse, with each degenerate set given once. Stability away from Γ wasn't calculated.", "The remaining notes are on the crystal's structure and ground state.", "The gap in r²SCAN+rVV10 is typically 20 to 30% too narrow, by our tests."], "structure": {"cell": {"a": 6.558, "b": 14.485, "c": 6.253}, "sites": [["K", "8j", 0.2361, 0.1764, 0], ["Na", "4a", 0, 0, 0.25], ["Al", "4b", 0.5, 0, 0.25], ["P", "8j", 0.1989, 0.4079, 0]], "relaxed_in": "r²SCAN+rVV10", "starting_structure": "a calculated one from the Materials Project"}, "values": {"static_permittivity": 9.64, "electronic_permittivity": 5.2, "ionic_permittivity": 4.44, "refractive_index": 2.28, "principal_refractive_indices": [2.164, 2.263, 2.408], "birefringence": 0.245, "reflectance_below_the_gap": 0.152, "electronic_polarisability_Å3_per_formula_unit": 20.7, "static_permittivity_tensor": [[9.23, 0, 0], [0, 8.34, 0], [0, 0, 11.4]], "electronic_permittivity_tensor": [[5.12, 0, 0], [0, 4.68, 0], [0, 0, 5.8]], "born_charges_e": [{"site": "K", "mean": 1.12, "tensor": [[1.0, -0.21, 0], [-0.12, 1.29, 0], [0, 0, 1.06]]}, {"site": "Na", "mean": 0.82, "tensor": [[1.27, 0, 0], [0, 0.36, 0], [0, 0, 0.82]]}, {"site": "Al", "mean": 1.89, "tensor": [[1.42, 0, 0], [0, 1.03, 0], [0, 0, 3.23]]}, {"site": "P", "mean": -2.48, "tensor": [[-2.35, 0.63, 0], [0.49, -1.99, 0], [0, 0, -3.09]]}], "infrared_active_frequencies_cm-1": [93, 111, 111, 129, 155, 167, 168, 201, 240, 251, 319, 374, 383], "permittivity_that_each_adds": [0.39, 0.64, 0.25, 0.29, 0.67, 0.15, 0.15, 0.1, 0.01, 0.39, 1.07, 0.19, 0.14], "other_optical_frequencies_cm-1": [92, 93, 99, 105, 107, 114, 138, 164, 174, 191, 206, 206, 216, 230, 264, 287, 302, 305, 309, 382], "highest_polar_longitudinal_frequency_cm-1": 402}, "ground_state": {"method": "r²SCAN+rVV10", "program": "dft", "energy_above_hull_meV_per_atom": 0, "magnetic_order": "none"}, "notes_on_the_results": {"notes": ["Of the 4.44 that the ions add to the mean permittivity, 1.07 comes from the vibration at 319 cm⁻¹ (kinetic energy 62% Al and 37% P), 0.67 from that at 155 cm⁻¹ (55% K, 25% P and 19% Na) and 0.64 from that at 111 cm⁻¹ (58% K, 18% P and 15% Na). The lowest vibration that adds 0.1 or more is at 93 cm⁻¹ (79% K and 13% P), and adds 0.39. The polar vibrations' mean frequency, weighted by what each adds and taken over inverse squares, is 151 cm⁻¹.", "The lowest optical vibration's kinetic energy is 100% K, and the highest one's 65% Al and 32% P.", "The structure's symmetry forbids piezoelectricity."]}, "run_times": {"this_property": ["r²SCAN+rVV10 finite-difference Γ-point phonons with their ground state (12 atoms, 48 k-points): 38 s on 16 vCPUs (AMD EPYC).", "r²SCAN DFPT permittivity and Born charges with their ground state (12 atoms, 48 k-points, further k-points of its own for the field's response): 14 s on 16 vCPUs (AMD EPYC).", "Together these used 14 vCPU-minutes."]}}